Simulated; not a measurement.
{"formula": "Li2Cu2HfTe4", "space_group": "C2/m", "property": "plasma frequency and Fermi velocity", "method": {"name": "r²SCAN+rVV10", "program": "The DFT code and BoltzTraP2 26.3.1", "known_error": "In our tests on 28 metals, its plasma frequencies missed the measured ones by 13% in the median and were mostly too high, most of all in the magnets Fe and FeSn, at 1.7 and 2.6 times the measured."}, "notes": ["BoltzTraP2 interpolated the bands from 2071 irreducible k-points. The sums over the Fermi surface are at 300 K, without spin–orbit coupling. The plasma frequency is Drude's, unscreened. All electrons are taken to have one mean free path λ, which isn't calculated. Correlations that make electrons heavier are left out.", "The remaining notes are on the crystal's structure and ground state.", "r²SCAN+rVV10 puts Cu's and Ag's filled d levels too high, so such a compound's gap is typically 0.6 to 1.1 eV too narrow, and can close."], "caution": "Some of these results are doubtful; see the notes after them.", "structure": {"cell": {"a": 15.016, "b": 4.011, "c": 7.996, "beta": 118.57}, "sites": [["Li", "4i", 0.1299, 0, 0.691], ["Cu", "4i", 0.3135, 0, 0.013], ["Hf", "2a", 0, 0, 0], ["Te", "4i", 0.2195, 0, 0.2243], ["Te", "4i", 0.4943, 0, 0.7348]], "relaxed_in": "r²SCAN+rVV10", "starting_structure": "a calculated one from the Alexandria database"}, "values": {"plasma_frequency_eV": 1.1, "rms_fermi_velocity_1e5_m_per_s": 3.21, "resistivity_times_mean_free_path_1e-16_ohm_m2": 137, "lowest_plasma_frequency_eV": 0.44, "highest_plasma_frequency_eV": 1.63, "resistivity_times_mean_free_path_along_best_axis_1e-16_ohm_m2": 66.5, "resistivity_times_mean_free_path_along_worst_axis_1e-16_ohm_m2": 616}, "ground_state": {"method": "r²SCAN+rVV10", "program": "dft", "energy_above_hull_meV_per_atom": 66, "magnetic_order": "none"}, "notes_on_the_results": {"notes": ["The plasma frequency is 1.63 eV along b, 0.88 at 12° from c and 0.44 at 12° from the normal to the bc plane, with a root mean square of 1.10. On their own k-mesh, these sums have 0.11 states per eV and atom at the Fermi level.", "The resistivity times λ is 66.5 × 10⁻¹⁶ Ω m² along b, 189 at 14° from c and 616 at 14° from the normal to the bc plane, with a harmonic mean of 137.", "In this method it has few carriers, whose number rests on a slight overlap of the bands, so these figures are only rough."]}, "run_times": {"this_property": ["r²SCAN+rVV10 single point with band energies, 8 runs (9 atoms, 225 k-points): from 13 s (bands at 112 k-points) to 47 s (bands at 1,035 k-points) on 16 vCPUs (Intel Xeon), summing to 3.9 min.", "BoltzTraP2, band interpolation and Boltzmann transport, 4 runs (9 atoms, 3 bands): from 2 s (112 irreducible k-points) to 35 s (2,071 irreducible k-points) on 4 vCPUs (AMD EPYC), summing to 46 s.", "Together these used 65 vCPU-minutes."]}}